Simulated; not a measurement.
{"formula": "Sc2Pd4Sn3", "space_group": "P-3m1", "property": "Bader charges", "method": {"name": "r²SCAN, with Bader's analysis of the density", "program": "our DFT code", "known_error": "In our tests on over 100 crystals, our DFT code's and VASP's mean charges of an element differed by 0.01 e in the median, and by about 0.3 e at most, in perchlorates, where our DFT code's match a calculation with all the electrons."}, "notes": ["Sites are numbered by element in the order of the structure's list, and are given only where an element's atoms differ by 0.05 e or more.", "A Bader charge is not an oxidation state: in a salt it's usually smaller, and in an alloy it also counts how the atoms share the space.", "Our own script averages the atoms' charges, and gives any maximum of the density on a bond between two like atoms of a non-metal or metalloid to those atoms.", "Electrons between the atoms, as in an electride, count as an atom's unless the density has a maximum there.", "The values leave out spin–orbit coupling."], "values": {"mean_charges_e": {"Sc": 1.6, "Pd": -0.84, "Sn": 0.06}, "charges_of_unlike_sites_e": {"Pd1": -0.79, "Pd2": -0.89, "Sn1": 0.18, "Sn2": 0.0}, "mean_basin_volumes_Å3": {"Sc": 10.9, "Pd": 20.3, "Sn": 20.9}}, "structure": {"cell": {"a": 4.74, "c": 8.525}, "sites": [["Sc", "2d", "1/3", "2/3", 0.2173], ["Pd", "2c", 0, 0, 0.3277], ["Pd", "2d", "1/3", "2/3", 0.8952], ["Sn", "1a", 0, 0, 0], ["Sn", "2d", "1/3", "2/3", 0.5795]], "relaxed_in": "r²SCAN", "starting_structure": "a calculated one from the Alexandria database"}, "ground_state": {"method": "r²SCAN", "program": "our DFT code", "energy_above_hull_meV_per_atom": 113, "magnetic_order": "none"}, "run_times": {"this_property": ["Our DFT code, r²SCAN single point with Bader charges (9 atoms, 648 k-points): 35 s on 4 vCPUs (Intel Xeon)."]}}